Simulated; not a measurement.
{"formula": "La2BC2", "space_group": "I4/mmm", "property": "Bader charges", "method": {"name": "r²SCAN, with Bader's analysis of the density", "program": "our DFT code", "known_error": "In our tests on over 100 crystals, our DFT code's and VASP's mean charges of an element differed by 0.01 e in the median, and by about 0.3 e at most, in perchlorates, where our DFT code's match a calculation with all the electrons."}, "notes": ["A Bader charge is not an oxidation state: in a salt it's usually smaller, and in an alloy it also counts how the atoms share the space.", "Our own script averages the atoms' charges, and gives any maximum of the density on a bond between two like atoms of a non-metal or metalloid to those atoms.", "Electrons between the atoms, as in an electride, count as an atom's unless the density has a maximum there."], "values": {"mean_charges_e": {"La": 1.57, "B": 1.5, "C": -2.32}, "mean_basin_volumes_Å3": {"La": 21.3, "B": 6.3, "C": 18.9}}, "structure": {"cell": {"a": 3.939, "c": 11.199}, "sites": [["La", "4e", 0, 0, 0.3558], ["B", "2a", 0, 0, 0], ["C", "4e", 0, 0, 0.1324]], "relaxed_in": "r²SCAN", "starting_structure": "a calculated one from the Alexandria database"}, "ground_state": {"method": "r²SCAN", "program": "our DFT code", "energy_above_hull_meV_per_atom": 0, "magnetic_order": "none"}, "run_times": {"this_property": ["Our DFT code, r²SCAN single point with Bader charges (5 atoms, 972 k-points): 9 s on 4 vCPUs (AMD EPYC)."]}}